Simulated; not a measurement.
{"material": "amorphous SiO₂/largely crystalline HfO₂ with an oxide layer of 75% Na and 25% Li", "family": "dipole layers between amorphous silica and largely crystalline hafnia", "design": {"dopant": "Li", "codopant": "Na", "share": 75}, "added_cations_1e14_per_cm2": {"Li": 1.81, "Na": 5.44}, "method": "Learned potentials made this structure. NEP89 quenched the two films, and PET-MAD relaxed them, and then, with every mass set to 25 u, melted the middle of the stack at 5000 K, held it at 3200 K for 4.5 ps, cooled it to 1400 K in 9 ps and then to 100 K, and relaxed it. r²SCAN at 500 eV (PAW, Γ point, dipole correction) then relaxed it for up to 12 steps, towards 0.12 eV/Å. Atoms tagged 0 stayed where the potentials put them, and those tagged 2 moved as one body. The undoped stacks' and crystalline oxides' values were calculated beforehand in the DFT code, with the same PAW files. A threshold shift is the vacuum step of a blank, which is the same stack with a layer of HfO₂, less this stack's.", "check_against_measurements": "This method missed its check: for six elements, differences between mean shifts were 0.32 V off, where 0.25 was allowed and predicting no change gives 0.44. That supports a large change's direction, and not its size. The other quantities are unchecked. No measured shift was compared for Li. No measured shift was compared for Na.", "limits": "There is no silicon channel, gate metal or fixed charge, and the layer was put at the interface by hand. The potentials have no explicit long-range electrostatics. PET-MAD's energies favour large dipoles more than r²SCAN's do, so it probably exaggerates differences between layers. The slab's free faces can set its gap. The melt's height is fixed by an assumed volume for each oxide, which the added thickness mostly repeats.", "note": "This is one small glass. Its step scatters from glass to glass by 0.6 to 1.2 V, depending on the layer, so only the mean of many is a prediction. A state's shares are as the DFT code divides it among the atoms, and another division would give other shares.", "zero_of_the_shifts": "The blank only adds HfO₂ to HfO₂, which should shift nothing, yet its vacuum step lies 0.26 ± 0.05 V from that of the stack with no layer, for an unknown cause. So the zero of these shifts is unsure by about that much, and those from the blank were mostly more negative than the measured ones.", "threshold_shift_of_all_cells_V": {"mean": -1.454, "standard_error": 0.088, "cells": 125, "mean_from_the_stack_with_no_layer": -1.189}, "r2SCAN": {"vacuum_step_hafnia_less_silica_eV": -0.382, "slab_gap_eV": 4.047, "highest_filled_state_shares": {"O": 0.94, "Si": 0.0, "Hf": 0.05, "Na": 0.0, "Li": 0.0}, "lowest_empty_state_shares": {"O": 0.63, "Si": 0.28, "Hf": 0.03, "Na": 0.05, "Li": 0.0}, "threshold_shift_V": -1.621, "largest_force_left_eV_per_angstrom": 0.069, "dopants": {"Li": {"effective_coordination_number": 2.89, "oxygen_bond_angstrom": 1.943, "share_of_its_oxygens_on_Si": 0.67, "share_of_its_oxygens_on_Hf": 0.83}, "Na": {"effective_coordination_number": 4.01, "oxygen_bond_angstrom": 2.38, "share_of_its_oxygens_on_Si": 0.86, "share_of_its_oxygens_on_Hf": 0.27}}, "Si_O_Si_bridges": 41, "oxygens_on_one_Si": 14, "O_O_bonds": 0}, "structure_from_the_learned_potentials": {"cell_angstrom": [10.5, 10.5, 29.0], "elements": "O O Si O Si Si Si O O O O Si O O O O O O O Si O Si O Si O Si Si O O Si O Si O O O O O Si O O Si O Si Si O O Si O O O O Si Si O O O Si O Si O O O O O O O O Si O Si Si O Hf O O Hf O Hf O O Hf O Hf O O O O O Hf Hf O O Hf O O O O Hf O O Hf O O O O O O O Hf Hf O O O O Hf O Hf O Hf Hf O O Hf Hf Hf O O Hf O O Hf O Hf O O O O Hf O Hf O O O O Na Na O Na Na O Na O Li O Na Li", "tags": "011100011011011010010101011011011011110001000101111110110001100010011101221111111222212112211211212112111122122121222221122211212222211122112121111111111111", "positions_angstrom": [[1.367, 3.552, 9.408], [3.295, 4.628, 10.506], [6.795, 4.966, 9.968], [4.492, 3.74, 12.625], [2.68, 0.043, 7.613], [1.785, 3.06, 7.912], [7.221, 2.867, 6.297], [5.383, 7.652, 13.382], [7.703, 1.439, 10.909], [1.906, 1.447, 7.845], [8.991, 9.718, 11.361], [3.947, 7.779, 12.607], [5.672, 4.278, 9.0], [2.609, 0.816, 13.444], [3.524, 6.212, 12.501], [3.459, 10.0, 8.959], [3.427, 3.977, 18.343], [0.466, 3.497, 6.987], [2.461, 7.602, 8.939], [2.75, 2.621, 17.843], [6.526, 1.433, 5.896], [1.833, 9.936, 13.478], [8.234, 2.994, 7.649], [7.498, 10.29, 10.929], [9.153, 5.465, 6.919], [4.314, 5.057, 11.666], [7.812, 2.709, 11.901], [6.089, 9.77, 7.13], [6.434, 9.948, 12.028], [6.194, 6.615, 14.37], [8.081, 5.749, 9.237], [0.023, 10.192, 10.942], [0.848, 5.989, 10.457], [5.876, 3.805, 6.51], [7.058, 0.12, 17.927], [0.895, 9.596, 12.198], [5.751, 5.635, 11.073], [1.644, 4.681, 10.565], [10.291, 7.312, 8.232], [7.688, 7.738, 7.707], [4.943, 3.433, 7.82], [6.809, 2.786, 13.156], [8.811, 6.591, 8.04], [9.366, 3.856, 6.767], [3.839, 0.305, 6.465], [3.912, 8.387, 11.096], [5.399, 0.698, 6.862], [1.257, 3.815, 11.939], [9.903, 5.375, 13.027], [5.782, 5.039, 14.402], [2.889, 8.674, 13.421], [10.497, 3.843, 12.956], [9.233, 6.226, 14.254], [5.242, 8.067, 8.92], [7.644, 3.913, 10.837], [9.308, 2.847, 12.485], [3.756, 8.474, 9.491], [8.5, 3.417, 5.377], [6.584, 8.789, 8.297], [7.619, 2.506, 16.447], [0.779, 9.884, 14.757], [1.533, 9.385, 7.316], [3.312, 3.668, 7.61], [7.314, 9.8, 9.346], [7.731, 6.686, 13.812], [0.505, 9.265, 9.709], [5.182, 1.82, 8.052], [10.265, 8.785, 15.436], [3.933, 1.473, 17.745], [5.535, 3.511, 13.883], [1.046, 8.33, 8.495], [0.296, 1.194, 10.668], [8.599, 9.631, 22.088], [5.101, 0.566, 23.616], [9.067, 7.414, 18.966], [2.269, 7.59, 17.208], [1.467, 10.062, 20.044], [8.055, 3.522, 18.148], [1.705, 5.749, 16.697], [5.206, 5.427, 20.088], [8.544, 9.162, 18.016], [10.347, 5.499, 21.807], [1.595, 4.38, 22.092], [3.349, 0.243, 21.804], [3.348, 5.49, 21.798], [3.549, 8.063, 15.826], [10.349, 0.248, 21.796], [6.251, 2.47, 18.64], [0.53, 4.312, 16.218], [6.849, 6.966, 23.189], [1.597, 0.565, 23.617], [0.536, 3.346, 14.386], [5.107, 8.579, 16.934], [1.595, 3.007, 23.567], [1.968, 2.788, 16.455], [1.705, 7.157, 19.206], [5.094, 3.008, 23.571], [5.893, 1.53, 16.746], [3.347, 2.964, 21.61], [8.651, 5.053, 19.947], [6.956, 0.964, 19.746], [8.596, 5.819, 23.623], [6.656, 8.049, 18.365], [5.135, 10.454, 20.049], [4.098, 6.709, 17.977], [10.004, 0.144, 17.929], [10.348, 8.222, 21.61], [6.848, 8.22, 21.606], [6.981, 6.338, 19.456], [10.349, 6.969, 23.195], [5.098, 5.817, 23.612], [1.414, 4.841, 20.054], [10.349, 2.972, 21.609], [3.44, 9.264, 18.092], [3.349, 6.964, 23.185], [3.348, 8.216, 21.602], [10.35, 1.715, 23.19], [6.85, 0.247, 21.799], [6.849, 1.713, 23.194], [3.263, 0.205, 19.345], [8.589, 10.021, 19.992], [8.6, 0.565, 23.616], [1.598, 9.63, 22.088], [3.349, 1.713, 23.195], [10.444, 0.992, 19.573], [6.944, 5.183, 17.904], [8.598, 8.26, 23.562], [3.296, 5.61, 19.433], [5.098, 8.258, 23.56], [8.6, 3.007, 23.564], [5.098, 4.376, 22.092], [6.849, 5.495, 21.8], [8.599, 4.382, 22.094], [1.808, 1.843, 18.976], [5.533, 10.243, 15.884], [8.689, 2.098, 19.572], [1.601, 8.259, 23.561], [5.1, 9.63, 22.088], [0.392, 8.241, 16.795], [0.008, 6.413, 19.913], [1.6, 5.818, 23.618], [8.796, 9.342, 15.853], [6.843, 2.968, 21.613], [9.996, 3.546, 17.658], [4.909, 0.204, 13.661], [2.32, 1.815, 11.356], [5.039, 2.554, 15.067], [9.499, 2.539, 9.616], [9.557, 1.298, 15.995], [10.066, 7.648, 14.248], [0.469, 7.348, 12.024], [9.396, 5.409, 15.593], [2.291, 2.216, 14.67], [6.118, 7.137, 15.863], [7.717, 9.08, 13.651], [5.332, 5.581, 16.932]]}, "structure_after_r2SCAN": {"cell_angstrom": [10.5, 10.5, 29.0], "elements": "O O Si O Si Si Si O O O O Si O O O O O O O Si O Si O Si O Si Si O O Si O Si O O O O O Si O O Si O Si Si O O Si O O O O Si Si O O O Si O Si O O O O O O O O Si O Si Si O Hf O O Hf O Hf O O Hf O Hf O O O O O Hf Hf O O Hf O O O O Hf O O Hf O O O O O O O Hf Hf O O O O Hf O Hf O Hf Hf O O Hf Hf Hf O O Hf O O Hf O Hf O O O O Hf O Hf O O O O Na Na O Na Na O Na O Li O Na Li", "tags": "011100011011011010010101011011011011110001000101111110110001100010011101221111111222212112211211212112111122122121222221122211212222211122112121111111111111", "positions_angstrom": [[1.367, 3.552, 9.408], [3.322, 4.604, 10.553], [6.811, 4.949, 9.968], [4.531, 3.771, 12.709], [2.68, 0.043, 7.613], [1.785, 3.06, 7.912], [7.221, 2.867, 6.297], [5.516, 7.652, 13.305], [7.81, 1.414, 10.865], [1.906, 1.447, 7.845], [9.054, 9.705, 11.354], [4.048, 7.793, 12.597], [5.672, 4.278, 9.0], [2.738, 0.87, 13.367], [3.585, 6.235, 12.527], [3.459, 10.0, 8.959], [3.786, 4.156, 18.239], [0.466, 3.497, 6.987], [2.461, 7.602, 8.939], [3.125, 2.78, 17.751], [6.526, 1.433, 5.896], [1.972, 9.982, 13.43], [8.234, 2.994, 7.649], [7.556, 10.27, 10.94], [9.153, 5.465, 6.919], [4.345, 5.055, 11.708], [7.887, 2.685, 11.851], [6.089, 9.77, 7.13], [6.493, 9.986, 12.056], [6.389, 6.678, 14.298], [8.081, 5.749, 9.237], [0.076, 10.203, 10.953], [0.88, 5.987, 10.44], [5.876, 3.805, 6.51], [7.454, 0.272, 17.915], [0.999, 9.618, 12.178], [5.785, 5.601, 11.09], [1.667, 4.676, 10.576], [10.291, 7.312, 8.232], [7.688, 7.738, 7.707], [4.943, 3.433, 7.82], [6.84, 2.716, 13.063], [8.811, 6.591, 8.04], [9.366, 3.856, 6.767], [3.839, 0.305, 6.465], [3.949, 8.381, 11.082], [5.399, 0.698, 6.862], [1.288, 3.817, 11.947], [9.985, 5.398, 13.052], [6.089, 5.085, 14.241], [3.025, 8.724, 13.407], [10.545, 3.855, 12.984], [9.415, 6.314, 14.29], [5.242, 8.067, 8.92], [7.69, 3.881, 10.783], [9.351, 2.874, 12.496], [3.756, 8.474, 9.491], [8.5, 3.417, 5.377], [6.584, 8.789, 8.297], [8.036, 2.64, 16.406], [0.966, 9.971, 14.737], [1.533, 9.385, 7.316], [3.312, 3.668, 7.61], [7.314, 9.8, 9.346], [7.946, 6.864, 13.838], [0.505, 9.265, 9.709], [5.182, 1.82, 8.052], [10.493, 8.847, 15.426], [4.321, 1.635, 17.679], [5.694, 3.558, 13.86], [1.046, 8.33, 8.495], [0.346, 1.206, 10.668], [9.023, 9.807, 22.057], [5.525, 0.742, 23.584], [9.41, 7.579, 19.02], [2.574, 7.74, 17.126], [1.883, 10.246, 20.008], [8.464, 3.689, 18.096], [2.022, 5.97, 16.409], [5.598, 5.643, 20.031], [8.937, 9.311, 18.008], [10.771, 5.675, 21.776], [2.019, 4.556, 22.061], [3.773, 0.419, 21.773], [3.772, 5.666, 21.766], [3.809, 8.431, 15.8], [10.773, 0.424, 21.765], [6.653, 2.635, 18.595], [0.847, 4.475, 16.155], [7.273, 7.142, 23.158], [2.021, 0.741, 23.586], [0.61, 3.345, 14.405], [5.431, 8.724, 16.905], [2.019, 3.183, 23.535], [2.306, 2.956, 16.372], [2.048, 7.263, 19.106], [5.518, 3.184, 23.539], [6.309, 1.659, 16.724], [3.771, 3.14, 21.579], [9.06, 5.195, 19.928], [7.372, 1.145, 19.72], [9.02, 5.995, 23.592], [7.033, 8.178, 18.281], [5.552, 10.651, 20.02], [4.387, 6.853, 17.858], [10.381, 0.328, 17.865], [10.772, 8.398, 21.578], [7.272, 8.396, 21.574], [7.408, 6.515, 19.427], [10.773, 7.145, 23.163], [5.522, 5.993, 23.58], [1.846, 4.98, 20.034], [10.773, 3.148, 21.578], [3.854, 9.402, 18.136], [3.773, 7.14, 23.154], [3.772, 8.392, 21.57], [10.774, 1.891, 23.159], [7.274, 0.423, 21.767], [7.273, 1.889, 23.163], [3.679, 0.388, 19.318], [9.012, 10.199, 19.96], [9.024, 0.741, 23.585], [2.022, 9.806, 22.056], [3.773, 1.889, 23.163], [10.849, 1.146, 19.52], [7.346, 5.347, 17.888], [9.022, 8.436, 23.531], [3.684, 5.769, 19.379], [5.522, 8.434, 23.528], [9.024, 3.183, 23.533], [5.522, 4.552, 22.06], [7.273, 5.671, 21.769], [9.023, 4.558, 22.063], [2.193, 2.009, 18.892], [5.994, 10.355, 15.815], [9.106, 2.274, 19.509], [2.025, 8.435, 23.529], [5.524, 9.806, 22.057], [0.626, 8.367, 16.817], [0.375, 6.492, 19.854], [2.025, 5.994, 23.587], [9.039, 9.431, 15.843], [7.267, 3.144, 21.582], [10.434, 3.876, 17.73], [4.977, 0.286, 13.723], [2.372, 1.841, 11.328], [5.316, 2.674, 15.132], [9.528, 2.463, 9.554], [9.941, 1.394, 15.86], [10.334, 7.678, 14.274], [0.397, 7.395, 11.94], [9.612, 5.5, 15.63], [2.397, 2.274, 14.596], [6.252, 7.185, 15.792], [7.572, 9.375, 14.009], [5.688, 5.702, 16.988]]}, "run_times": ["melt and quench of 2 cells with the learned potential PET-MAD, 64 runs (156 atoms): 2,071 to 7,393 s each on 4 vCPUs (AMD EPYC, Intel Xeon).", "r²SCAN relaxation, 126 runs (156 atoms): 105 to 1,042 s each on 16 vCPUs (AMD EPYC, Intel Xeon).", "HSE06 single point, 4 runs (156 atoms): 309 to 415 s each on 16 vCPUs (AMD EPYC)."]}